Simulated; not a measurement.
{"formula": "IrGeP", "space_group": "Pmn2_1", "property": "Pockels effect", "method": {"name": "r²SCAN perturbation theory for χ⁽²⁾, the Raman tensors, the Born charges and the vibrations at Γ, in a clamped cell at 0 K and at low optical frequency", "program": "The DFT code, with our own scripts for combining those by Veithen, Gonze and Ghosez's formula", "known_error": "The error of these figures isn't known, since our tests against measurement counted no such run."}, "notes": ["The values leave out spin–orbit coupling."], "caution": "Some of these results are doubtful; see the notes after them.", "values": {"largest_r_pm_per_V": null, "largest_n3r_pm_per_V": null, "largest_n3r_over_the_permittivity_along_the_field_pm_per_V": null}, "structure": {"cell": {"a": 2.904, "b": 5.388, "c": 6.101}, "sites": [["Ir", "2a", 0, 0.2265, 0], ["Ge", "2a", 0, 0.4099, 0.3724], ["P", "2a", 0, 0.0816, 0.6323]], "relaxed_in": "r²SCAN", "starting_structure": "a calculated one from the Alexandria database"}, "ground_state": {"method": "r²SCAN", "program": "dft", "energy_above_hull_meV_per_atom": 10, "magnetic_order": "none"}, "notes_on_the_results": {"notes": ["This run failed a check, so its figures are only in these notes, as calculated, and aren't given as values. In r²SCAN the gap is only 0.17 eV, under our limit of 0.3 eV, below which a response of third order may be far off. In r²SCAN the least direct gap is only 0.69 eV, under our limit of 0.7 eV, below which a response of third order depends strongly on the gap, and may not be converged.", "The electrons' response keeps r²SCAN's own gap, which is about 0.2 eV on its k-mesh, though a mesh can miss the band edges. The cell is clamped, as above its acoustic resonances, so the part that a piezoelectric strain adds is left out.", "r in pm/V, with its electrons' and its ions' parts in brackets, and x, y and z along a, b and c: r₄₂ = +1.41 (+1.59, −0.19), r₂₃ = +1.32 (+1.91, −0.59), r₁₃ = −0.88 (−0.56, −0.32), r₅₁ = −0.47 (−0.41, −0.06), r₃₃ = +0.32 (+0.64, −0.32), and symmetry gives the rest.", "The largest coefficient for any polarisation of the light and direction of the field is 1.66 pm/V, for light polarised at θ = 52° from z and φ = 90° from x, and a field at θ = 56° from z and φ = 90° from x. The clamped permittivity along that field is 27.0.", "Of that coefficient, taken as positive, the electrons give +2.08 pm/V and the ions −0.42. The ions' largest parts come from the vibrations at 193 cm⁻¹ (−0.30 pm/V, with its kinetic energy 64% on Ge and 30% on Ir), 144 cm⁻¹ (+0.14 pm/V, with 79% on Ir and 16% on Ge) and 247 cm⁻¹ (−0.13 pm/V, with 82% on Ge and 18% on Ir).", "The electrons' refractive index n at low frequency is 4.112 for light polarised along a, 4.395 along b and 4.816 along c. A field E changes the refractive index n by −n³rE/2.", "The product n³r reaches 158 pm/V, for about the same light and field as r.", "The ratio of n³r to the clamped permittivity along the field reaches 5.90 pm/V, for about the same light and field as n³r. That permittivity is 26.6.", "The remaining notes are on the crystal's structure and ground state.", "In r²SCAN, a gap as narrow as this crystal's is often half the real one, or less."]}, "run_times": {"this_property": ["r²SCAN DFPT Raman tensors and χ⁽²⁾ with their ground state (6 atoms, 160 k-points, 1,620-point k-mesh for the density and further k-points of its own for the field's response): 5.2 min on 16 vCPUs (AMD EPYC).", "r²SCAN DFPT Γ-point phonons, permittivity and Born charges with their ground state (6 atoms, 396 k-points, 1,620-point k-mesh for the density and further k-points of its own for the field's response): 89 s on 16 vCPUs (AMD EPYC).", "Together these used 1.8 vCPU-hours."]}}